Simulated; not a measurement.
{"material": "Im-3m Cr(111) on P6₃mc CdS(0001)A", "family": "metals on semiconductors and insulators", "design": {"substrate": "CdS", "film": "Cr", "fit": 1}, "method": "One abrupt interface between two stoichiometric slabs in vacuum, at 0 K, with the film strained to the substrate. Indices are on the axes of each space group's standard setting. Each crystal was relaxed beforehand in r²SCAN+rVV10 in VASP. The learned potential PET-MAD ranked its faces and endings, and with D3 chose the arrangement, and but for magnetic metals and some other magnets set the film's thinning and inner displacements and each slab's far face, which DFT holds as they are. r²SCAN+rVV10 in our DFT code (PAW, 480 eV, dipole correction) relaxed up to 6 Å on each side of the interface, and the same atoms of each slab alone, for up to three pairs of endings. The values are those of the pair with the highest work of separation less the cost of its two cuts, which is the potential's less what the bare slabs gain in DFT. Band edges are those of the unstrained bulk crystals in HSE06, plus any spin–orbit shift from r²SCAN in VASP, lined up by the atoms' potentials in each slab's middle, and followed to the interface along any field there.", "check_against_measurements": {"summary": "The barriers were compared with published measurements on 249 pairs, whatever face was measured and with a pair's two barriers related by its measured gap, and were 0.45 eV off for electrons and 0.53 for holes (root mean square), with the largest misses on wide gaps. Their differences between two substrates under one metal beat predicting none, though for electrons only narrowly without the gaps of over 5 eV, but those between two metals on one substrate didn't: they were 0.44 eV off against 0.38, though 70% of those measured at 0.2 eV or more had the right sign. The works were compared with those of 62 pairs, mostly from liquid drops on ceramics or glass and then raised by 28% (the median by which the solid metals' calculated surface energies exceed their liquids' measured surface tensions), and were 0.76 J/m² too high on average, most of all on nitrides, SiC and diamond, and their differences were worse than predicting none (1.04 against 0.54 J/m²). The dipole is unchecked. Where two metals' barriers were calculated to differ by 0.65 eV or more, the measured difference was typically a third of that, so a ranking of metals is the calculation's, and may not hold in real contacts. The 25 electron barriers that were calculated at 0.6 eV or less, with 1.5 eV or more for holes, were 0.5 eV too low on average. About a fifth of the library was added after this comparison: most of its magnets, ordered alloys and semimetals, every crystal of over 24 atoms, and those with Pr, Nd or a noble gas. Eleven electron barriers with those metals, seven of them Cr's, were then 0.77 eV off, or 0.43 without Cr on BN, which was 2.2 eV too low. Three more were stopped unfinished.", "properties": {"electron barrier": {"bar": "missed, with an error in a change of substrate of 0.63 eV, against a bar of 0.40 and 1.31 for predicting no change", "least_change_taken_as_resolved": "0.65 eV"}, "hole barrier": {"bar": "missed, with an error in a change of substrate of 0.80 eV, against a bar of 0.40 and 1.71 for predicting no change", "least_change_taken_as_resolved": "0.8 eV"}}, "failed": {"a barrier's change between two metals on one substrate": "an error of 0.44 eV, against a bar of 0.40 and 0.38 for predicting no change", "work of separation": "an error in a change of 1.04 J/m², against a bar of 0.45 and 0.54 for predicting no change"}}, "known_limit": "Against measurements of liquid metals on crystals with a gap, this method's works of separation did worse than predicting no change. They are those of ideal, clean faces, and can be many times the measured ones, above all on diamond, SiC and nitrides.", "warnings": ["r²SCAN makes chromium's moments several times too large, and its real order is a spin-density wave, so these values needn't be real chromium's.", "Chromium's calculated lattice constant is 2.3% over the measured one, so the strains aren't real chromium's.", "Nothing tests how far the two crystals would react in time, or whether this interface could be grown. Other faces, endings or oxygen contents can give very different values."], "caution": "Some of these results are doubtful; see the notes after them.", "substrate": {"formula": "CdS", "space_group": "P6_3mc", "lattice_lengths_A": [4.149, 4.149, 6.761], "face": "(0001)A", "cells_in_the_ending": 4, "outer_planes_before_relaxing": "S, Cd₄ at 2.5 Å", "on_the_relaxed_bare_face": "each element's outermost atom lies at a depth of 0.0 Å for S and 1.5 Å for Cd", "hse06_gap_eV": 2.19, "r2scan_rvv10_gap_without_spin_orbit_coupling_eV": 1.59, "spin_orbit_coupling_included": true, "bare_ionisation_energy_eV": 6.66, "bare_electron_affinity_eV": 4.47}, "film": {"formula": "Cr", "space_group": "Im-3m", "lattice_lengths_A": [2.951, 2.951, 2.951], "face": "(111)", "cells_in_the_ending": 1, "outer_planes_before_relaxing": "Cr, Cr at 0.9 Å, Cr at 1.7 Å, Cr at 2.6 Å", "space_group_note": "The group is that without the spins. The cell was relaxed in a magnetic order of lower symmetry.", "note": "The lattice lengths are the unstrained crystal's, and the bare levels the strained film's.", "bare_work_function_eV": 3.74}, "fit": "4 cells of Cr(111) on 4 of CdS(0001)A, with [01-1] along [11-20], in 59.6 Å² and 112 atoms; the film is strained by −0.6% and −0.6% in the plane and +0.6% along its normal", "values": {"electron_barrier_eV": -0.24, "hole_barrier_eV": 2.43, "work_of_separation_J_per_m2": 2.4, "shortest_distance_across_A": 2.25, "interface_dipole_eV": -0.48}, "standard_errors": {"electron_barrier_eV": 0.24, "hole_barrier_eV": 0.24, "interface_dipole_eV": 0.24}, "definitions": {"electron_barrier_eV": "The substrate's conduction edge less the Fermi level.", "hole_barrier_eV": "The Fermi level less the substrate's valence edge.", "work_of_separation_J_per_m2": "The energy to part the interface into two relaxed slabs, with the film still strained.", "shortest_distance_across_A": "The shortest distance between an atom of the substrate and one of the film.", "interface_dipole_eV": "How far joining raises the film's levels against the substrate's, from where a common vacuum level puts them.", "standard_errors": "Rough allowances for tied endings, a field in a slab, charge in r²SCAN's bands or a semimetal's gap on the k-mesh. They aren't statistical, and leave out the method's own error."}, "search": ["the learned potential PET-MAD, with D3's dispersion, relaxed 32 placings of 2 pairs of endings, and has a work of separation of 3.20 J/m² for this one", "CdS(0001)A is made neutral by a partly filled outer plane, and ends, before relaxing and in 4 cells of its face, in S, Cd₄ at 2.5 Å", "Cr ends, before relaxing and in one cell of its face, in Cr, Cr at 0.9 Å, Cr at 1.7 Å, Cr at 2.6 Å", "the potential has no spin, and was given V in place of Cr", "in the search, magnetic Cr kept its bulk's structure throughout"], "other_endings": ["in the same DFT with CdS ending in Cd₃, S₄ at 0.8 Å, which ranks 0.19 J/m² behind: electron barrier −0.03 eV, hole barrier 2.23 eV, dipole −0.11 eV and work of separation 2.18 J/m², with a bare ionisation energy of 6.08 eV for CdS and Cr–S nearest across (its joined cell's furthest atom, of Cd, moved 1.89 Å; less sure, for charge in r²SCAN's own bands, a negative barrier and a rearranged joined cell)"], "bonding": "shortest distance across 2.25 Å (Cr–S, the film's atom first); contacts within 1.17 times their covalent radii and 0.7 Å of both atoms' shortest: Cr–S 18.4 per nm² at 2.25–2.66 Å, Cr–Cd 35.2 per nm² at 2.75–3.28 Å", "magnetism": ["bulk Cr is antiferromagnetic, with 2.7 µB on Cr, which came lowest from 3 collinear starts in VASP's r²SCAN before it was relaxed, by 293 meV for each magnetic atom; longer and non-collinear orders weren't tried, and the real crystal's may differ", "in our DFT code's spheres, which differ from VASP's, its magnetic atoms nearest the interface have 2.7 to 3.0 µB on Cr, against 3.0 to 3.2 µB on Cr at the bare face; inside the slab they have 2.4 µB on Cr", "Cr's cells are counted as magnetic ones, and its slab's moments needn't cancel", "with spins started as in the bulk, the joined cell has 1.4 µB, and its parts −1.8"], "moments_of_the_structures_atoms_bohr_magnetons": [0.0, 0.0, 0.0, 0.0, 0.0, 0.0, 0.0, 0.0, 0.0, 0.0, 0.0, 0.0, 0.0, 0.0, 0.0, 0.0, 0.0, 0.0, 0.0, 0.0, 0.0, 0.0, 0.0, 0.0, 0.0, 0.0, 0.0, 0.0, 0.0, 0.0, 0.0, 0.0, 0.0, 0.0, 0.0, 0.0, 0.0, 0.0, -0.0, 0.0, 0.0, 0.0, -0.0, 0.0, 0.0, 0.0, 0.0, -0.0, -0.01, -0.0, -0.0, 0.0, 0.0, 0.0, 0.01, 0.02, -3.22, 3.03, -2.5, 2.59, -2.45, 2.49, -2.43, 2.44, -2.46, 2.41, -2.48, 2.48, -2.69, 2.96, -3.23, 3.02, -2.5, 2.59, -2.46, 2.49, -2.45, 2.45, -2.46, 2.44, -2.35, 2.48, -2.71, 3.02, -3.23, 3.03, -2.5, 2.6, -2.45, 2.45, -2.45, 2.43, -2.27, 2.44, -2.49, 2.11, -2.69, 2.97, -3.23, 3.03, -2.49, 2.6, -2.45, 2.49, -2.45, 2.43, -2.46, 2.44, -2.49, 2.48, -2.69, 2.97], "structure": {"cell_A": [[8.298, 0.0, 0.0], [-4.149, 7.187, 0.0], [0.0, 0.0, 48.0]], "symbols": "S S S Cd Cd Cd Cd S S S S Cd Cd Cd Cd S S S S Cd Cd Cd Cd S S S S Cd Cd Cd Cd S S S S Cd Cd Cd Cd S S S S Cd Cd Cd Cd S S S S Cd Cd Cd Cd S Cr Cr Cr Cr Cr Cr Cr Cr Cr Cr Cr Cr Cr Cr Cr Cr Cr Cr Cr Cr Cr Cr Cr Cr Cr Cr Cr Cr Cr Cr Cr Cr Cr Cr Cr Cr Cr Cr Cr Cr Cr Cr Cr Cr Cr Cr Cr Cr Cr Cr Cr Cr Cr Cr Cr Cr", "substrate_atoms": 56, "positions_from_the_learned_potential_A": [[4.18, 4.82, 6.99], [2.06, 1.14, 6.98], [-0.06, 4.82, 6.99], [2.06, 5.55, 7.96], [3.75, 2.62, 7.97], [-2.09, 5.99, 7.95], [0.37, 2.62, 7.97], [2.07, 6.0, 10.46], [4.15, 2.4, 10.46], [-2.08, 5.99, 10.51], [-0.01, 2.4, 10.46], [6.21, 1.2, 11.29], [4.15, 4.8, 11.29], [2.07, 1.19, 11.29], [-0.02, 4.8, 11.29], [6.22, 1.2, 13.83], [4.15, 4.79, 13.83], [2.07, 1.2, 13.83], [-0.0, 4.79, 13.83], [2.07, 5.99, 14.67], [4.15, 2.4, 14.67], [-2.07, 5.99, 14.67], [-0.0, 2.4, 14.67], [2.07, 5.99, 17.21], [4.15, 2.4, 17.21], [-2.07, 5.99, 17.21], [-0.0, 2.4, 17.21], [6.22, 1.2, 18.05], [4.15, 4.79, 18.05], [2.07, 1.2, 18.05], [-0.0, 4.79, 18.05], [6.22, 1.2, 20.59], [4.15, 4.79, 20.59], [2.07, 1.2, 20.59], [-0.0, 4.79, 20.59], [2.07, 5.99, 21.43], [4.15, 2.4, 21.43], [-2.07, 5.99, 21.43], [-0.0, 2.4, 21.43], [2.07, 5.99, 23.97], [4.15, 2.4, 23.97], [-2.07, 5.99, 23.97], [-0.0, 2.4, 23.97], [6.15, 1.16, 24.74], [4.15, 4.79, 24.84], [2.15, 1.16, 24.74], [-0.0, 4.87, 24.74], [6.12, 1.14, 27.31], [4.15, 4.79, 27.4], [2.18, 1.14, 27.31], [0.0, 4.91, 27.31], [2.08, 5.99, 28.54], [4.15, 2.4, 28.54], [-2.07, 5.99, 28.54], [0.0, 2.4, 26.79], [0.0, 2.39, 29.44], [4.15, 0.0, 41.02], [2.08, 1.2, 40.16], [4.15, 2.4, 39.3], [4.15, 0.0, 38.44], [2.08, 1.2, 37.59], [4.15, 2.4, 36.73], [4.15, 0.0, 35.87], [2.08, 1.2, 35.02], [4.15, 2.4, 34.16], [4.15, 0.0, 33.3], [2.08, 1.2, 32.44], [4.15, 2.4, 31.59], [4.15, 0.0, 30.73], [2.08, 1.2, 29.87], [-2.07, 3.6, 41.02], [4.15, 4.79, 40.16], [-2.07, 5.99, 39.3], [-2.07, 3.6, 38.44], [4.15, 4.79, 37.59], [-2.07, 5.99, 36.73], [-2.07, 3.6, 35.87], [4.15, 4.79, 35.02], [-2.07, 5.99, 34.16], [-2.07, 3.6, 33.3], [4.15, 4.79, 32.44], [-2.07, 5.99, 31.59], [-2.07, 3.6, 30.73], [4.15, 4.79, 29.87], [0.0, 0.0, 41.02], [6.23, 1.2, 40.16], [0.0, 2.4, 39.3], [0.0, 0.0, 38.44], [6.23, 1.2, 37.59], [0.0, 2.4, 36.73], [0.0, 0.0, 35.87], [6.23, 1.2, 35.02], [0.0, 2.4, 34.16], [0.0, 0.0, 33.3], [6.23, 1.2, 32.44], [0.0, 2.4, 31.59], [0.0, 0.0, 30.73], [6.23, 1.2, 29.87], [2.08, 3.6, 41.02], [0.0, 4.79, 40.16], [2.08, 5.99, 39.3], [2.08, 3.6, 38.44], [0.0, 4.79, 37.59], [2.08, 5.99, 36.73], [2.08, 3.6, 35.87], [0.0, 4.79, 35.02], [2.08, 5.99, 34.16], [2.08, 3.6, 33.3], [0.0, 4.79, 32.44], [2.08, 5.99, 31.59], [2.08, 3.6, 30.73], [0.0, 4.79, 29.87]], "relaxed_positions_A": [[4.18, 4.82, 6.99], [2.06, 1.14, 6.98], [-0.06, 4.82, 6.99], [2.06, 5.55, 7.96], [3.75, 2.62, 7.97], [-2.09, 5.99, 7.95], [0.37, 2.62, 7.97], [2.07, 6.0, 10.46], [4.15, 2.4, 10.46], [-2.08, 5.99, 10.51], [-0.01, 2.4, 10.46], [6.21, 1.2, 11.29], [4.15, 4.8, 11.29], [2.07, 1.19, 11.29], [-0.02, 4.8, 11.29], [6.22, 1.2, 13.83], [4.15, 4.79, 13.83], [2.07, 1.2, 13.83], [0.0, 4.79, 13.83], [2.07, 5.99, 14.67], [4.15, 2.4, 14.67], [-2.07, 5.99, 14.67], [0.0, 2.4, 14.67], [2.07, 5.99, 17.21], [4.15, 2.4, 17.21], [-2.07, 5.99, 17.21], [0.0, 2.4, 17.21], [6.22, 1.2, 18.05], [4.15, 4.79, 18.05], [2.07, 1.2, 18.05], [0.0, 4.79, 18.05], [6.22, 1.2, 20.59], [4.15, 4.79, 20.59], [2.07, 1.2, 20.59], [0.0, 4.79, 20.59], [2.07, 5.99, 21.43], [4.15, 2.4, 21.43], [-2.07, 5.99, 21.43], [0.0, 2.4, 21.43], [2.07, 5.99, 23.97], [4.15, 2.4, 23.97], [-2.07, 5.99, 23.97], [0.0, 2.4, 23.97], [6.16, 1.16, 24.77], [4.15, 4.79, 24.88], [2.14, 1.16, 24.76], [-0.0, 4.87, 24.77], [6.12, 1.14, 27.3], [4.15, 4.8, 27.4], [2.19, 1.14, 27.29], [-0.0, 4.92, 27.3], [2.08, 5.99, 28.55], [4.15, 2.41, 28.55], [-2.08, 5.99, 28.55], [0.01, 2.39, 26.96], [0.01, 2.39, 29.57], [4.16, -0.0, 41.03], [2.08, 1.2, 40.17], [4.16, 2.39, 39.31], [4.16, -0.0, 38.46], [2.08, 1.2, 37.6], [4.16, 2.39, 36.74], [4.16, -0.0, 35.88], [2.08, 1.2, 35.04], [4.15, 2.4, 34.17], [4.15, 0.0, 33.31], [2.09, 1.19, 32.48], [4.15, 2.39, 31.55], [4.15, 0.0, 30.75], [2.07, 1.2, 29.94], [-2.07, 3.59, 41.03], [4.16, 4.79, 40.17], [-2.07, 5.99, 39.31], [-2.07, 3.59, 38.46], [4.16, 4.79, 37.6], [-2.07, 5.99, 36.74], [-2.07, 3.59, 35.88], [4.16, 4.79, 35.02], [-2.07, 5.99, 34.17], [-2.08, 3.6, 33.33], [4.16, 4.79, 32.43], [-2.06, 5.99, 31.55], [-2.05, 3.58, 30.77], [4.14, 4.8, 29.91], [0.01, -0.0, 41.03], [6.23, 1.2, 40.17], [0.01, 2.39, 39.31], [0.01, -0.0, 38.46], [6.23, 1.2, 37.6], [0.01, 2.39, 36.74], [0.01, -0.0, 35.88], [6.23, 1.19, 35.04], [0.0, 2.4, 34.22], [0.01, -0.01, 33.33], [6.21, 1.19, 32.49], [0.01, 2.4, 31.82], [0.0, 0.02, 30.78], [6.23, 1.2, 29.92], [2.08, 3.59, 41.03], [0.01, 4.79, 40.17], [2.08, 5.99, 39.31], [2.08, 3.59, 38.46], [0.01, 4.79, 37.6], [2.08, 5.99, 36.74], [2.08, 3.59, 35.88], [0.01, 4.8, 35.04], [2.09, 5.99, 34.17], [2.09, 3.6, 33.33], [0.0, 4.81, 32.49], [2.07, 5.99, 31.56], [2.06, 3.58, 30.78], [0.0, 4.79, 29.92]], "largest_force_eV_per_A": 0.05}, "notes_on_the_results": {"warnings": ["Alone, the slab of CdS carries a field, by which its bare levels were moved 0.17 eV.", "CdS's bare levels, and so the dipole, are those of its partly filled plane, and may be far from a real surface's. So may the line-up, where the crystals hardly bond.", "The Fermi level has reached r²SCAN's own conduction band, whose carriers hold it back, so the barriers are less sure. The edges are read just behind the relaxed atoms.", "A negative barrier's size isn't reliable, since the edges were corrected after the charge had settled, and the k-mesh misses the band's extremum. It means that there is little or no barrier, and that the other is about the gap.", "The joined cell has rearranged, moving an atom of Cd in CdS by 1.2 Å, and another search could end elsewhere.", "Alone, the slab of CdS has rearranged, moving an atom of S by 2.5 Å. Its bare levels are that slab's, and the work is measured against it."]}, "run_times": ["structure search with the learned potential PET-MAD and D3 (112 atoms): 226 s on 16 vCPUs (Intel Xeon).", "r²SCAN+rVV10 potentials and edges of a bulk crystal in our DFT code (4 atoms): 5 s on 16 vCPUs (Intel Xeon).", "HSE06 band edges of a bulk crystal in our DFT code (4 atoms): 23 s on 16 vCPUs (Intel Xeon).", "r²SCAN+rVV10 relaxation of a slab in our DFT code, 5 runs (56 to 112 atoms): 37 to 3,274 s each on 16 vCPUs (AMD EPYC).", "r²SCAN+rVV10 single point of a slab in our DFT code, 2 runs (112 atoms): 511 to 761 s each on 60 vCPUs (AMD EPYC).", "r²SCAN+rVV10 single point of a slab in our DFT code, 3 runs (56 atoms): 72 to 85 s each on 16 vCPUs (AMD EPYC, Intel Xeon).", "r²SCAN+rVV10 relaxation of a slab in our DFT code (112 atoms): 4,560 s on 16 vCPUs (AMD EPYC)."]}